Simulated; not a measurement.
{"formula": "DyFe6Ge6", "space_group": "Cmcm", "property": "relaxed structure and formation energy", "method": {"name": "r²SCAN", "program": "our DFT code", "known_error": "On magnetic metals in our tests, it missed measured formation enthalpies by 0.08 eV per atom and volumes by 2% on average."}, "notes": ["A learned potential took the relaxation's first steps, and DFT finished it. No distortion of lower symmetry was looked for, except any that an order of spins or orbitals brings, so the crystal may be unstable against one.", "The hull is built from a list of measured and predicted phases of these elements, in the same method. Most of those were relaxed by a learned potential and then loosely by DFT, which in a few left the potential's cell as it was.", "The states at the Fermi level are averaged over about 0.1 eV.", "A label such as Fe1 counts that element's sites, in the structure's order.", "Dy is calculated as trivalent, with its 4f electrons held in the core, so their moment and levels are left out. Its PAW file is pslibrary's, regenerated with an added f projector that was set by agreement with VASP.", "r²SCAN can give a metal moments that are too large, or that the real one lacks, and can choose the wrong order."], "structure": {"cell": {"a": 8.169, "b": 17.682, "c": 5.123}, "sites": [["Dy", "4c", 0, 0.1274, 0.25], ["Fe", "8d", 0.25, 0.25, 0], ["Fe", "8e", 0.2497, 0, 0], ["Fe", "8g", 0.2496, 0.3751, 0.25], ["Ge", "4c", 0, 0.2952, 0.25], ["Ge", "4c", 0, 0.46, 0.25], ["Ge", "4c", 0, 0.7899, 0.25], ["Ge", "4c", 0, 0.9579, 0.25], ["Ge", "8g", 0.1538, 0.6247, 0.25]], "relaxed_in": "r²SCAN", "before_relaxation": {"source": "a calculated one from the Materials Project", "space_group": "Cmcm", "cell": {"a": 8.15, "b": 17.651, "c": 5.132}, "sites": [["Dy", "4c", 0, 0.1269, 0.25], ["Fe", "8d", 0.25, 0.25, 0], ["Fe", "8e", 0.2501, 0, 0], ["Fe", "8g", 0.2499, 0.3749, 0.25], ["Ge", "4c", 0, 0.2947, 0.25], ["Ge", "4c", 0, 0.459, 0.25], ["Ge", "4c", 0, 0.7893, 0.25], ["Ge", "4c", 0, 0.9577, 0.25], ["Ge", "8g", 0.1535, 0.6244, 0.25]]}}, "values": {"formation_energy_eV_per_atom": -0.216, "energy_above_hull_meV_per_atom": 0, "band_gap_eV": 0.0, "states_at_fermi_level_per_eV_per_atom": 0.35, "unenhanced_sommerfeld_coefficient_mJ_per_K2_per_mol_of_atoms": 0.83, "density_g_per_cm3": 8.38, "volume_Å3_per_atom": 14.23, "magnetic_order_without_4f_moments": "antiferromagnetic", "kind_of_order_is_decided_in_this_method": true, "net_moment_without_4f_moments_μB_per_formula_unit": 0.0, "dimensions_of_bonding": 3, "is_polar": false, "nearest_neighbours_Å": {"Fe–Ge": 2.48, "Ge–Ge": 2.51, "Dy–Ge": 2.83}, "neighbours": {"Dy": "8 Ge at 2.83 to 3.00 Å and 12 Fe (4 at 3.24, 4 at 3.28 and 4 at 3.30 Å)", "Fe1, Fe2 and Fe3": "6 Ge at 2.48 to 2.68 Å, 4 Fe at 2.55 to 2.56 Å and 2 Dy at 3.24 to 3.30 Å", "Ge1": "6 Fe (2 at 2.48 and 4 at 2.54 Å), 3 Ge (1 at 2.91 and 2 at 2.97 Å) and 1 Dy at 2.97 Å", "Ge2": "6 Fe (4 at 2.51 and 2 at 2.53 Å) and 3 Ge (1 at 2.91 and 2 at 2.93 Å)", "Ge3": "6 Fe (4 at 2.51 and 2 at 2.54 Å), 2 Dy at 2.95 Å and 3 Ge at 2.97 Å", "Ge4": "6 Fe at 2.52 Å, 3 Ge (2 at 2.96 and 1 at 2.97 Å) and 3 Dy (2 at 2.97 and 1 at 3.00 Å)", "Ge5": "1 Ge at 2.51 Å, 6 Fe (2 at 2.67 and 4 at 2.68 Å) and 1 Dy at 2.83 Å"}, "lowest_mixture_of_other_formulas": [{"formula": "Fe3Ge", "space_group": "Pm-3m", "share_of_atoms": 0.41, "formation_energy_eV_per_atom": -0.075, "structure_is_from": "the Materials Project"}, {"formula": "DyFe2Ge2", "space_group": "I4/mmm", "share_of_atoms": 0.385, "formation_energy_eV_per_atom": -0.477, "structure_is_from": "the Materials Project"}, {"formula": "Ge", "share_of_atoms": 0.205}], "energy_above_that_mixture_meV_per_atom": -2}, "notes_on_the_results": {"notes": ["The formation energy is relative to hcp Dy (with weak ferromagnetic 5d moments in r²SCAN; another order or stacking of that metal may lie slightly lower), ferromagnetic bcc Fe and diamond Ge.", "Another structure of this formula, one built by analogy with a form of ErFe₆Ge₆, in space group P6/mmm, lies 2 meV per atom above the crystal, which counts as a tie, and has nearly the same volume.", "The relaxed crystal is itself among the listed phases, one from the Materials Project, and the Materials Project or the COD lists a sample in its space group.", "Formation energies here have false steps from one lanthanide to the next. The energy above the hull mostly cancels these steps. r²SCAN puts the magnetic metals Cr, Fe and Co too low in energy beside many of their compounds, so one that has been made can seem unstable, most of all where that element is among its competing phases. In our tests, the formation energies of CoSb, Co₂P, Zr₂Co, HfCo₂, FeGe, FeSi and Cr₃Si lay about 0.1 to 0.2 eV per atom above measured ones, but those of Pt's alloys with Cr or Fe (CrPt₃, FePt, FePt₃ and Fe₃Pt) lay about as far below. These calculations overstate the lanthanides' contraction. In our r²SCAN tests against measured cells, insulators' volumes were typically 2% too large with Pr or Nd and 1 to 2% too small with Dy to Tm, against 0.5% too large with Y, La or Lu."]}, "run_times": {"relaxation_and_ground_state": ["The learned potential PET-OMat, first guess at the structure, which DFT may not use (26 atoms): 9 s on 4 vCPUs (AMD EPYC).", "Our DFT code, r²SCAN single point (26 atoms, 24 k-points, spin-polarised): 1.9 min on 4 vCPUs (Intel Xeon).", "Our DFT code, r²SCAN single point, 77 runs: from 33 s (26 atoms, 120 k-points, light settings) to 15 min (52 atoms, 112 k-points, spin-polarised) on 16 vCPUs, summing to 5.4 h.", "Our DFT code, r²SCAN single point, 2 runs (26 atoms, 120 k-points, spin-polarised, light settings): 6.2 to 8.5 min each on 32 vCPUs (AMD EPYC).", "Our DFT code, r²SCAN relaxation, 3 runs (spin-polarised): from 9.9 min (26 atoms, 120 k-points, 6 steps) to 33 min (52 atoms, 64 k-points, 6 steps) on 16 vCPUs, summing to 56 min.", "Our DFT code, r²SCAN single point, with its SCF unconverged (26 atoms, 120 k-points, spin-polarised, light settings): 9.2 min on 16 vCPUs (AMD EPYC).", "Our DFT code, r²SCAN single point with band energies (52 atoms, 112 k-points, bands at 94 k-points, spin-polarised): 22 min on 16 vCPUs (AMD EPYC).", "Together these used 117 vCPU-hours."]}}